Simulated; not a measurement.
{"formula": "SrU2S5", "space_group": "P2_1/c", "property": "Bader charges", "method": {"name": "r²SCAN, with Bader's analysis of the density", "program": "our DFT code", "known_error": "In our tests on over 100 crystals, our DFT code's and VASP's mean charges of an element differed by 0.01 e in the median, and by about 0.3 e at most, in perchlorates, where our DFT code's match a calculation with all the electrons."}, "notes": ["Sites are numbered by element in the order of the structure's list, and are given only where an element's atoms differ by 0.05 e or more.", "A Bader charge is not an oxidation state: in a salt it's usually smaller, and in an alloy it also counts how the atoms share the space.", "Our own script averages the atoms' charges, and gives any maximum of the density on a bond between two like atoms of a non-metal or metalloid to those atoms.", "The values leave out spin–orbit coupling.", "The remaining notes are on the crystal's structure and ground state.", "A partly filled 5f shell has several states in r²SCAN, and a calculation can end in one that is up to 0.1 eV per atom above the lowest, with another gap and another ranking of the magnetic orders.", "The ground state's moments on uranium are the spins alone, without the orbital moments that spin–orbit coupling brings. The real moments on uranium, and their order, may be quite different, or they may vanish.", "r²SCAN puts the filled 5f levels of uranium too high and the empty ones too low, so the real gap may be much wider than r²SCAN's.", "The ground state's band edges weren't searched for again with spin–orbit coupling, so its gap with that may be too wide. The ground state's two gaps alone don't show whether spin–orbit coupling has inverted the bands.", "r²SCAN can choose the wrong magnetic order, or give one to a crystal that really has none."], "structure": {"cell": {"a": 8.287, "b": 7.511, "c": 11.816, "beta": 90.37}, "sites": [["Sr", "4e", 0.007, 0.0435, 0.3282], ["U", "4e", 0.2505, 0.5676, 0.4925], ["U", "4e", 0.4979, 0.5179, 0.1783], ["S", "4e", 0.0375, 0.1746, 0.0808], ["S", "4e", 0.2667, 0.692, 0.7154], ["S", "4e", 0.2749, 0.1641, 0.8117], ["S", "4e", 0.2836, 0.5448, 0.9984], ["S", "4e", 0.4594, 0.1584, 0.1004]], "relaxed_in": "r²SCAN", "starting_structure": "a calculated one from the Materials Project"}, "values": {"mean_charges_e": {"Sr": 1.55, "U": 2.13, "S": -1.16}, "charges_of_unlike_sites_e": {"S1": -1.18, "S2": -1.22, "S3": -1.19, "S4": -1.17, "S5": -1.07}, "mean_basin_volumes_Å3": {"Sr": 18.4, "U": 19.0, "S": 25.5}}, "ground_state": {"method": "r²SCAN", "program": "our DFT code", "energy_above_hull_meV_per_atom": 0, "magnetic_order": "ferromagnetic"}, "run_times": {"this_property": ["Our DFT code, r²SCAN single point with Bader charges (32 atoms, 64 k-points, spin-polarised): 47 min on 16 vCPUs (AMD EPYC)."]}}